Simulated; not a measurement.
{"what": "Modifying a surface, as before an etch: added Br, on bare Mo(110)", "coverage": "1 Br atom in the cell, which is 1.2 per nm², or 1/12 for each (1×1) cell of the unreconstructed face", "series": "The coverage changes, through 1, 3, 4, 6, 9 and 12 in the cell.", "method": "Plane-wave PAW DFT in our DFT code, with a smooth cutoff centred on 570 eV, a shifted 4×4 mesh, a dipole correction, and Gaussian smearing of 0.2 eV, extrapolated to zero. Slabs and gases were relaxed in r²SCAN+rVV10. RPBE and rev-vdW-DF2 are single points on the r²SCAN+rVV10 structures and lattice, and of those only rev-vdW-DF2 has dispersion. The cell keeps the untreated lattice, so a modified layer can be strained. Energies have no zero-point, thermal or spin–orbit terms, and none is a barrier. Each slab's energy had a search for lower electronic states, spin-polarised ones included. Each gas is the lowest of a few shapes, in each functional's own lowest spin, which needn't be the measured ground state.", "starting_surface": "Mo₆₀, over 83.9 Å². The slab was cut from the bulk crystal, with 5 atomic layers. The lowest 2 are held at the bulk's places.", "search": "Basin hopping with short anneals, on the learned potentials PET-MAD-XS and PET-MAD-S (1.6), which have no spin, tried 6,235 structures, with the added atoms on the surface, in its bonds and beneath it. The lowest structures with other added elements were also tried here, first on a learned potential. The surface's own atoms could move, but none was added or lost. A structure didn't count if a molecule had come off, if two like added atoms had bonded, if one lay among the held atoms, or if it stood over 6 Å above the starting top. DFT calculated 1 of them and relaxed 1, with PET-MAD-S choosing the optimiser's steps. DFT ranked them without spin, apart from the few that had a search for lower states. The lowest in this cell needn't be the real surface's form, nor one that it can reach.", "known_errors": "This kind's check against measurements passed for structures, and missed for energies and levels. In r²SCAN+rVV10, 25 bond lengths of adatoms on metals, Si and Ge were off by a mean 1.3% (0.03 Å), and the commonest site was right in all 30 layers, though for I on Ni(100) the lowest structure was a rebuilt one, and not the measured overlayer. It overbound H, O, Cl and I on metals by a mean 12% of the bond to the free atom (0.41 eV in 14 cases, against a mark of 8%), and by 28% in the four with a halogen. On those 14, rev-vdW-DF2 erred by 12% and RPBE by 5%. They take the lowest calculated coverage, which can be below the measured one. In r²SCAN+rVV10, eight changes of a work function, ionisation energy or electron affinity were off by a mean 38% (0.51 eV, against a mark of 25%), and 11 of 12 measured signs were right. The largest error was 87% (2.6 eV), for O on diamond, where the search found a rebuilt layer that the real surface needn't have. Against nine measured enthalpies of reactions among main-group gases, the bare electronic energies were off by a mean 2% (0.16 eV) in r²SCAN+rVV10, 8% in RPBE, 5% in rev-vdW-DF2 and 2% in HSE06. Against four of tungsten's fluorides, which also lack spin–orbit coupling, r²SCAN+rVV10 overbound by a mean 7% (0.9 eV). Removal energies haven't been checked against measurements, and aren't etch rates. They can jump by several eV between coverages, with how well the hole heals. Of about 1,600 whose remaining atoms another calculation also reached, a fifth were over 10% lower with the rest in its lowest known form. RPBE's removal energies can be far below the others'. In one test each on Si, TiN and HfO₂, relaxing the slabs in RPBE at its own volume raised them by 1, 5 and 19% (up to 0.65 eV), which closed under a fifth of that difference. A second search, twice as hard and from another seed, ended over 0.05 eV a cell above or below the first in 3 of 78 plain overlayers, and in 33 of 76 rebuilt layers. Those 33 differed by a median 3% of the mean reaction energy (0.04 eV), and four by over 10%. On the same structures and one k-point, VASP differed from our DFT code by a mean 0.7% in both 173 reaction energies (0.01 eV) and 100 removal energies (0.03 eV). We relaxed two coverages of F on this face again in r²SCAN+rVV10, on a slab with two more free layers. That moved their mean energies from F₂ by under 1%, and their changes of the work function by at most 0.07 eV (3%).", "lowest_structure_in_r²SCAN+rVV10": "The added atoms lie on the surface, and break none of its back bonds.", "reaction_energies_eV (negative is downhill)": [{"reaction": "1/2 Br₂(g) → Br(surface)", "mean_from_the_starting_surface": {"r²SCAN+rVV10": -3.08, "RPBE": -2.33, "rev-vdW-DF2": -2.82}, "methods_on_its_sign": "they agree"}, {"reaction": "Br(g) → Br(surface)", "mean_from_the_starting_surface": {"r²SCAN+rVV10": -4.25, "RPBE": -3.45, "rev-vdW-DF2": -4.06}, "methods_on_its_sign": "they agree"}, {"reaction": "HBr(g) → Br(surface) + 1/2 H₂(g)", "mean_from_the_starting_surface": {"r²SCAN+rVV10": -2.56, "RPBE": -1.86, "rev-vdW-DF2": -2.38}, "methods_on_its_sign": "they agree"}], "taking_off_an_atom": {"about": "The energy to take one atom of the surface into the gas, alone or with ligands from within 5 Å. PET-MAD-S ranked up to 12 unlike atoms that have enough within that reach, mostly with only their own and the nearest others, and DFT relaxed what the easiest of those left behind. That had no further search, so each value is an upper bound on its reaction's energy in this cell. A lone atom was taken from a modified site. Bonds and moves are net changes, since a like atom can drop into the hole. Only these products were tried.", "from_this_surface": [{"leaves_as": "Mo(g)", "its_unpaired_electrons_in_r²SCAN+rVV10": 6, "energy_eV": {"r²SCAN+rVV10": 7.21, "RPBE": 6.73, "rev-vdW-DF2": 7.9}, "methods_on_the_sign": "they agree", "bonds_cut": {"Mo–Mo": 6, "Mo–Br": 1}, "net_bonds_gained_by_the_rest": {"Mo–Br": 1}, "atoms_tried": 2, "largest_move_of_the_rest_Å": 0.9}], "from_the_starting_surface": [{"leaves_as": "Mo(g)", "its_unpaired_electrons_in_r²SCAN+rVV10": 6, "energy_eV": {"r²SCAN+rVV10": 7.62, "RPBE": 7.07, "rev-vdW-DF2": 8.24}, "methods_on_the_sign": "they agree", "bonds_cut": {"Mo–Mo": 6}, "atoms_tried": 1, "largest_move_of_the_rest_Å": 0.08}]}, "the_modified_layer": {"about": "All in r²SCAN+rVV10, as means over each group. For the surface's own atoms, two numbers are the values before and after the modification. Bonds are judged by distance. A back bond joins two of the starting surface's atoms, other than H and terminal groups, and counts as broken once it's 25% longer or another atom has gone into it. ICOHP (more negative for a stronger covalent bond, and not a bond energy) and the bond order ICOBI come from our DFT code's own, still provisional projection, and compare only between bonds of the same elements. Bader's charges are left out where their basins are in doubt. Löwdin's depend on the projection, and show only trends.", "added_atoms": [{"atoms": "1 Br, bonded to 3 Mo", "height_over_those_Å": 2.09, "Bader_charge_e": -0.56, "Löwdin_charge_e": -0.17, "Br–Mo": {"length_Å": 2.686, "range_Å": [2.64, 2.71], "ICOHP_eV": -1.92, "ICOBI": 0.31}}], "lowest_and_highest_added_atom_over_the_starting_top_Å": [2.12, 2.12], "mean_distance_to_the_nearest_like_added_atom_Å": {"Br": 8.89}, "the_surface's_atoms": [{"atoms": "3 Mo, bonded to 1 Br of the added atoms", "rise_Å": 0.04, "Bader_charge_e": [-0.07, 0.09], "change_of_Löwdin_charge_e": 0.05, "back_bonds_an_atom": {"before": 6.0, "kept": 6.0}, "kept_back_bonds": {"to": "Mo", "length_Å": [2.695, 2.72], "ICOHP_eV": [-2.27, -2.12], "ICOBI": [0.627, 0.58]}}], "broken_back_bonds_in_the_cell": 0}, "levels_eV": {"work_function_before_and_after": {"r²SCAN+rVV10": [4.66, 4.53], "RPBE": [4.38, 4.27], "rev-vdW-DF2": [4.78, 4.65]}, "its_change": {"r²SCAN+rVV10": -0.13, "RPBE": -0.11, "rev-vdW-DF2": -0.13}}, "other_structures": {"others_that_r²SCAN+rVV10_relaxed_to_within_0.01_to_0.2_eV_a_cell": 0}, "structure": {"about": "Relaxed in r²SCAN+rVV10, in Cartesian Å, and without its 36 deepest atoms.", "cell": [[10.428, 0.0, 0.0], [-3.792, 8.044, 0.0], [0.0, 0.0, 28.0]], "added": ["Br 5.41 3.28 12.93"], "others": ["Mo 4.71 4.76 10.85", "Mo 7.12 3.32 10.83", "Mo 4.28 1.98 10.83", "Mo 5.22 7.37 10.81", "Mo 2.37 6.02 10.81", "Mo 9.47 2.02 10.81", "Mo 0.00 7.38 10.81", "Mo 6.66 0.61 10.81", "Mo 1.43 0.68 10.79", "Mo 1.89 3.35 10.79", "Mo -0.49 4.69 10.79", "Mo -2.84 6.04 10.79", "Mo 6.17 5.36 8.70", "Mo 3.32 4.01 8.70", "Mo 5.69 2.68 8.69", "Mo 8.06 1.35 8.69", "Mo 5.21 0.00 8.69", "Mo -1.42 6.70 8.68", "Mo 0.48 2.68 8.68", "Mo 3.79 6.70 8.67", "Mo 0.95 5.37 8.67", "Mo 10.42 0.00 8.67", "Mo 2.83 1.32 8.66", "Mo -1.87 4.02 8.66"]}, "run_times": ["r²SCAN+rVV10 relaxation of the starting surface in our DFT code, with other functionals' single points (60 atoms): 2,404 s on 16 vCPUs (AMD EPYC).", "r²SCAN+rVV10 relaxations of a gas in our DFT code, with other functionals' single points, 5 runs (1 to 2 atoms): 29 to 924 s each on 8 vCPUs (AMD EPYC).", "relaxations with the treatment undone, on the learned potential PET-MAD-S (1.6): 32 s on 32 vCPUs (AMD EPYC 9755).", "r²SCAN+rVV10 relaxations of the surfaces that products leave behind, in our DFT code, with other functionals' single points, 2 runs (59 to 60 atoms): 809 to 1,392 s each on 32 vCPUs (AMD EPYC).", "basin hopping on the learned potentials PET-MAD-XS and PET-MAD-S (1.6), 2 runs (61 atoms): 548 to 556 s each on 16 vCPUs (AMD EPYC).", "r²SCAN+rVV10 relaxations of a coverage's candidates in our DFT code, with other functionals' single points (61 atoms): 1,804 s on 32 vCPUs (Intel Xeon).", "relaxations with a learned potential, and not DFT (61 atoms): 1 s on one shared H100."]}